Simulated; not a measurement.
{"formula": "K3SiF7", "space_group": "P4/mbm", "property": "electronic permittivity and Born charges", "method": {"name": "HSE06 perturbation theory, with the ions held, on the structure from r²SCAN", "program": "dft", "known_error": "In our tests of HSE06 on 19 crystals without moments, the electronic permittivity was typically 2% from the measured one, and at worst 35% too low."}, "notes": ["The indices and the reflectance, at normal incidence, hold well below the gap and above the vibrations, and the polarisability is by Clausius and Mossotti's relation. A single permittivity is a mean over directions, and the single index and the reflectance follow from the mean electronic permittivity. The principal indices are listed lowest first, and the birefringence is their spread.", "Tensors have x along a and y in the plane of a and b, and a Born tensor is that of the atom at its site's listed position, with a row for each direction of the field. An element's sites are numbered in the structure's order.", "The structure's stability wasn't tested in HSE06.", "The remaining notes are on the crystal's structure and ground state.", "The gap of a halide in r²SCAN is typically 25 to 35% too narrow, by our tests."], "values": {"electronic_permittivity": 1.9, "refractive_index": 1.38, "principal_refractive_indices": [1.376, 1.376, 1.383], "birefringence": 0.007, "reflectance_below_the_gap": 0.025, "electronic_polarisability_Å3_per_formula_unit": 8.83, "electronic_permittivity_tensor": [[1.89, 0, 0], [0, 1.89, 0], [0, 0, 1.91]], "born_charges_e": [{"site": "K1", "mean": 1.18, "tensor": [[1.18, 0.01, 0], [-0.01, 1.18, 0], [0, 0, 1.18]]}, {"site": "K2", "mean": 1.18, "tensor": [[1.17, 0.04, 0], [0.04, 1.17, 0], [0, 0, 1.21]]}, {"site": "Si", "mean": 3.4, "tensor": [[3.35, 0.01, 0], [0.01, 3.35, 0], [0, 0, 3.52]]}, {"site": "F1", "mean": -1.14, "tensor": [[-1.13, 0.01, 0], [-0.01, -1.13, 0], [0, 0, -1.15]]}, {"site": "F2", "mean": -0.96, "tensor": [[-1.02, -0.23, 0], [-0.23, -1.02, 0], [0, 0, -0.84]]}, {"site": "F3", "mean": -0.97, "tensor": [[-0.92, -0.14, 0.2], [-0.14, -0.92, 0.2], [0.21, 0.21, -1.07]]}]}, "structure": {"cell": {"a": 7.623, "c": 5.521}, "sites": [["K", "2a", 0, 0, 0], ["K", "4h", 0.1919, 0.6919, 0.5], ["Si", "2d", 0, 0.5, 0], ["F", "2b", 0, 0, 0.5], ["F", "4g", 0.1567, 0.6567, 0], ["F", "8k", 0.3899, 0.8899, 0.2191]], "relaxed_in": "r²SCAN", "starting_structure": "a calculated one from the Materials Project"}, "ground_state": {"method": "r²SCAN", "program": "dft", "energy_above_hull_meV_per_atom": 0, "magnetic_order": "none"}, "run_times": {"this_property": ["HSE06 single point (22 atoms, 8 k-points): 9 s on 16 vCPUs (AMD EPYC).", "HSE06 DFPT permittivity and Born charges with their ground state (22 atoms, 8 k-points, further k-points of its own for the field's response): 28 s on 16 vCPUs (AMD EPYC).", "Together these used 9.9 vCPU-minutes."]}}